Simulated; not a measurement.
{"formula": "Sr3YMg4", "space_group": "P4/mmm", "property": "surface energy and work function", "of": {"face": "(1 0 1)", "terminations": ["Mg, with Sr at 0.40 Å and Mg at 0.81 Å beneath it as cut", "Sr, with Mg at 0.42 Å and Y at 0.93 Å beneath it as cut"]}, "method": {"name": "r²SCAN on a slab", "program": "dft", "known_error": "In our r²SCAN tests on four faces of Fe and Ni, work functions were 0.25 to 1.0 eV too low, and Fe's mean surface energy matched measurement; other magnets' are untested."}, "notes": ["The slab was started in the crystal's magnetic order, and no other was tried at the face.", "The surface stress is rough: in our test on one face of a metal, it went from 0.8 to 1.9 N/m with the mesh and the thickness.", "The cut breaks 17.2 Sr–Mg (3.59 to 3.64 Å), 5.7 Y–Mg (3.34 Å) and 4.3 Sr–Sr (4.05 Å) bonds per nm², for the two new faces together.", "The slab's two sides differ, so its energy and stress are their means, and any pair of numbers is in the order of the terminations.", "The slab is bare and stoichiometric. A learned potential (PET-OMat) chose its cut and starting positions, from which r²SCAN relaxed it, with its middle held. A reconstruction may have been missed, and no other thickness was tried."], "caution": "The crystal's structure or ground state is in some doubt; see the notes after the results.", "values": {"mean_surface_energy_J_per_m2": 0.71, "work_function_eV": [3.01, 2.84], "mean_tensile_surface_stress_averaged_over_directions_N_per_m": 0.5, "outer_atoms_move_out_from_slab_middle_A": [{"Mg": -0.11}, {"Sr": -0.1}]}, "structure": {"cell": {"a": 4.054, "c": 16.708}, "sites": [["Sr", "1a", 0, 0, 0], ["Sr", "2g", 0, 0, 0.2632], ["Y", "1b", 0, 0, 0.5], ["Mg", "2h", 0.5, 0.5, 0.1298], ["Mg", "2h", 0.5, 0.5, 0.3978]], "relaxed_in": "r²SCAN", "starting_structure": "a calculated one from the Alexandria database", "slab": {"atoms": 24, "thickness_A": 11.8, "surface_cell": {"a": 4.05, "b": 17.19, "gamma": 90.0}}}, "ground_state": {"method": "r²SCAN", "program": "dft", "energy_above_hull_meV_per_atom": 41, "magnetic_order": "ferromagnetic", "kind_of_order_is_decided_in_this_method": false}, "notes_on_the_results": {"notes": ["Another cut of this face gives 0.71 J/m², as the mean of its two sides.", "Another cut of this face gives 0.71 J/m².", "The remaining notes are on the crystal's structure and ground state.", "The magnetic order is undecided, since a rougher run with opposed spins, which are slight within the atomic spheres, ended near or below parallel spins and wasn't followed up. DFT often gives a metal weak moments that the real one lacks, so this one's may not be real."]}, "run_times": {"this_property": ["The learned potential PET-OMat, first guess at the structure, which DFT may not use (8 atoms): 11 s on 4 vCPUs (AMD EPYC).", "The learned potential PET-OMat, screening and relaxations of candidate slabs, 3 runs (at most 96 atoms): from 40 s (1 face) to 3.8 min (15 faces) on 16 vCPUs (AMD EPYC), summing to 5.5 min.", "r²SCAN relaxation in a fixed cell, 9 runs (spin-polarised, cell with vacuum): from 17 s (8 atoms, 81 k-points, 3 steps) to 7.2 min (48 atoms, 18 k-points, 5 steps) on 16 vCPUs, summing to 27 min.", "r²SCAN single point, 2 runs (8 atoms, 196 k-points, spin-polarised, cell with vacuum): 2.8 min each on 4 vCPUs (Intel Xeon).", "r²SCAN single point, 10 runs (spin-polarised): from 16 s (8 atoms, 784 k-points) to 8.6 min (24 atoms, 56 k-points, cell with vacuum) on 16 vCPUs, summing to 38 min.", "Together these used 19 vCPU-hours.", "These runs were for 8 cuts of its faces together."]}}